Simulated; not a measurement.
{"formula": "Eu2MnSi2O7", "space_group": "P-42_1m", "property": "dielectric response", "method": {"name": "PBEsol+U (U = 8.8 eV on Eu and 3.9 eV on Mn) perturbation theory, at 0 K, in its magnetic order", "program": "dft", "known_error": "In our tests of PBEsol on magnetic insulators, nearly all with a U, the electronic permittivity was typically 17% above the measured one (17 crystals, whose mean errors ran from 5 to 40%), and the static one typically 15% off, mostly too high, and at worst by about 43% (19, many measured at room temperature)."}, "notes": ["The indices and the reflectance, at normal incidence, hold well below the gap and above the vibrations, and the polarisability is by Clausius and Mossotti's relation. A single permittivity is a mean over directions, and the single index and the reflectance follow from the mean electronic permittivity. The principal indices are listed lowest first, and the birefringence is their spread.", "Tensors have x along a and y in the plane of a and b, and a Born tensor is that of the atom at its site's listed position, with a row for each direction of the field. An element's sites are numbered in the structure's order.", "The listed frequencies are harmonic, at Γ and transverse, with each degenerate set given once. Stability away from Γ wasn't calculated.", "The static permittivity is for a cell that keeps its shape, so it leaves out any part from a piezoelectric strain.", "The remaining notes are on the crystal's structure and ground state.", "r²SCAN can make the volume of a compound of divalent Eu 5% too small.", "r²SCAN puts europium's filled 4f states too high, so the real gap may be much wider than r²SCAN's.", "r²SCAN+U can choose the wrong magnetic order, or give one to a crystal that really has none."], "caution": "Some of these results are doubtful; see the notes after them.", "structure": {"cell": {"a": 8.128, "c": 5.141}, "sites": [["Eu", "4e", 0.1656, 0.6656, 0.4934], ["Mn", "2a", 0, 0, 0], ["Si", "4e", 0.3628, 0.8628, 0.0611], ["O", "2c", 0, 0.5, 0.8363], ["O", "4e", 0.3589, 0.8589, 0.7495], ["O", "8f", 0.0784, 0.1958, 0.79]], "relaxed_in": "r²SCAN+U (U = 1.7 eV on Mn)", "starting_structure": "a measured one from the Crystallography Open Database"}, "values": {"static_permittivity": 10.3, "electronic_permittivity": 3.25, "ionic_permittivity": 7.1, "refractive_index": 1.8, "principal_refractive_indices": [1.796, 1.806, 1.806], "birefringence": 0.01, "reflectance_below_the_gap": 0.082, "electronic_polarisability_Å3_per_formula_unit": 17.4, "static_permittivity_tensor": [[11.5, 0, 0], [0, 11.5, 0], [0, 0, 7.98]], "electronic_permittivity_tensor": [[3.26, 0, 0], [0, 3.26, 0], [0, 0, 3.22]], "born_charges_e": [{"site": "Eu", "mean": 2.57, "tensor": [[2.55, 0.3, -0.17], [0.3, 2.55, -0.17], [-0.12, -0.12, 2.6]]}, {"site": "Mn", "mean": 2.11, "tensor": [[2.35, 0.02, 0], [-0.02, 2.35, 0], [0, 0, 1.64]]}, {"site": "Si", "mean": 2.93, "tensor": [[2.86, 0.04, 0], [0.04, 2.86, 0], [0.01, 0.01, 3.05]]}, {"site": "O1", "mean": -2.0, "tensor": [[-2.18, 0.78, 0], [0.78, -2.18, 0], [0, 0, -1.63]]}, {"site": "O2", "mean": -1.82, "tensor": [[-1.58, -0.12, -0.06], [-0.12, -1.58, -0.06], [-0.02, -0.02, -2.31]]}, {"site": "O3", "mean": -1.86, "tensor": [[-1.74, -0.21, 0.09], [-0.27, -2.17, -0.07], [0.08, 0.03, -1.68]]}], "infrared_active_frequencies_cm-1": [60, 86, 110, 113, 125, 151, 154, 175, 180, 202, 235, 260, 292, 309, 341, 420, 439, 449, 500, 544, 557, 637, 807, 868, 881, 945, 966, 987], "permittivity_that_each_adds": [0.66, 0.16, 1.99, 0.48, 0.16, 0.11, 0.6, 0.63, 0.03, 0.67, 0.01, 0.2, 0.03, 0.07, 0.0, 0.57, 0.02, 0.09, 0.0, 0.0, 0.13, 0.01, 0.09, 0.01, 0.19, 0.04, 0.14, 0.03], "other_optical_frequencies_cm-1": [57, 70, 73, 114, 114, 140, 150, 187, 208, 234, 244, 289, 401, 418, 432, 441, 451, 564, 621, 871, 876, 943, 971], "highest_polar_longitudinal_frequency_cm-1": 1036}, "ground_state": {"method": "r²SCAN+U", "program": "dft", "energy_above_hull_meV_per_atom": 0, "magnetic_order": "ferrimagnetic"}, "notes_on_the_results": {"notes": ["In r²SCAN+U the gap is under 0.3 eV, so the crystal was relaxed again in PBEsol+U, with a U of 8.8 eV on Eu and 3.9 eV on Mn. These results are for that crystal, and the structure that is given is the one from which it began. The new cell is 0.1% larger, and its gap on the k-mesh is 2.84 eV.", "Of the 7.10 that the ions add to the mean permittivity, 1.99 comes from the vibration at 110 cm⁻¹ (kinetic energy 39% Eu, 36% O, 13% Mn and 12% Si), 0.67 from that at 202 cm⁻¹ (36% O, 22% Si, 22% Mn and 20% Eu) and 0.66 from that at 60 cm⁻¹ (73% Eu and 18% O). The polar vibrations' mean frequency, weighted by what each adds and taken over inverse squares, is 120 cm⁻¹.", "The lowest optical vibration's kinetic energy is 93% Eu, and the highest one's 75% O and 24% Si.", "The remaining notes are on the crystal's structure and ground state.", "The lowest calculated mixture of competing phases rests on the fitted energy of Mn, with which that metal's compounds are usually off by 0.1 eV for each of its atoms, and seldom by over 0.3. Alloys and other metal-rich compounds of Mn are left out in r²SCAN+U, and one of them might lower the mixture.", "Going by its formulas, the lowest mixture of competing phases holds more trivalent Eu than the crystal does. r²SCAN binds that ion too weakly, and so puts the crystal too low against that mixture."]}, "run_times": {"this_property": ["PBEsol+U single point, 2 runs (24 atoms, spin-polarised): 24 s (24 k-points) and 67 s (128 k-points) on 4 vCPUs (AMD EPYC).", "PBEsol+U relaxation (24 atoms, 24 k-points, spin-polarised, 6 steps): 32 s on 4 vCPUs (AMD EPYC).", "PBEsol+U single point with band energies, 2 runs (24 atoms, 128 k-points, spin-polarised): 24 s (bands at 6 k-points) and 30 s (bands at 38 k-points) on 16 vCPUs (AMD EPYC).", "PBEsol+U DFPT Γ-point phonons, permittivity and Born charges with their ground state (24 atoms, 24 k-points, further k-points of its own for the field's response, spin-polarised): 2.0 min on 16 vCPUs (AMD EPYC).", "Together these used 55 vCPU-minutes."]}}